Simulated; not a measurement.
{"formula": "PdS2", "space_group": "Pbca", "property": "relaxed structure and ground state", "method": {"name": "r²SCAN+D3", "program": "dft", "in_general": "The crystal is relaxed with density functional theory in a plane-wave PAW code, using r²SCAN+D3, with spin. That is r²SCAN, a meta-GGA functional, with the D3(BJ) correction for dispersion forces. DFT starts from a learned potential's guess (PET-MAD or PET-OMat) where that lies near the starting structure, and from the starting structure too where the guess goes far. A few collinear magnetic orders are tried wherever a moment survives, and the relaxation keeps the starting symmetry unless such an order lowers it. All this is at 0 K, for perfectly ordered crystals, without zero-point energy, spin–orbit coupling or a Hubbard U. D3 adds an attraction between pairs of atoms, whose strength goes by their elements and their numbers of neighbours. It is used with Becke–Johnson damping and without its three-body term. D4 has one, but its pair terms differ too, since they depend on charges and have other fitted numbers. In the binding between layers, chains or molecules, that difference outweighed the triples in about half of 38 crystals that we compared. For some elements the pairs' strength can change abruptly with the number of neighbours, which put steps of up to 75 meV per atom in the energies of their measured crystals as we scaled the cells. Such steps turned up with Cr, Mn, Fe, Co, Ni, Ge, Mo, Tc, Ru, Pd, In, Sn, W, Re, Tl and Pb, though seldom with some of them."}, "notes": ["The dispersion term of r²SCAN+D3 can change abruptly with an atom's number of neighbours. As we scaled measured crystals' cells, this put steps of up to 2 meV per atom in the energies of some with Pd. We didn't check this crystal or its elements' references for such a step. One could make its cell and energy wrong."], "values": {"volume_Å3_per_atom": 19.03, "density_g_per_cm3": 4.96, "formation_energy_eV_per_atom": -0.342, "band_gap_eV": 0.08, "least_direct_gap_eV": 1.0, "magnetic_order": "none"}, "structure": {"cell": {"a": 5.474, "b": 5.556, "c": 7.51}, "sites": [["Pd", "4a", 0, 0, 0], ["S", "8c", 0.1048, 0.1103, 0.4177]], "relaxed_in": "r²SCAN+D3", "starting_structure": "a measured one from the Crystallography Open Database", "before_relaxation": {"space_group": "Pbca", "cell": {"a": 5.46, "b": 5.541, "c": 7.531}, "sites": [["Pd", "4a", 0, 0, 0], ["S", "8c", 0.107, 0.112, 0.425]]}}, "measured": ["Measured at an unlisted temperature: a = 5.460 Å, b = 5.541 Å and c = 7.531 Å (Grønvold and Røst, Acta Crystallographica 10, 329, 1957; COD 2310589). The relaxed volume is 0.2% larger. In the measured cell, the relaxed fractional coordinates put every atom within 0.06 Å of its measured place."], "notes_on_the_results": {"notes": ["Relaxed PdS₂: space group Pbca, 12 atoms in the primitive cell, 19.03 Å³ per atom, 4.96 g/cm³", "Neighbours: Pd has 6 S (2 at 2.32, 2 at 2.33 and 2 at 3.25 Å) [PdS₄ square, angles 87 to 93°; 4 more S at 3.42 to 3.49 Å]. S has 1 S at 2.09 Å and 3 Pd (1 at 2.32, 1 at 2.33 and 1 at 3.25 Å). The shortest Pd–Pd distance is 3.90 Å.", "The strongest bonds, judged by their lengths, form layers, and the shortest contact between those is Pd–S at 3.25 Å.", "Formation energy: −0.342 eV per atom, from fcc Pd (space group Fm-3m, ferromagnetic in r²SCAN+D3, unlike the real metal; the moments lower it by about 10 meV per atom) and orthorhombic S₈ (space group Fddd).", "Magnetism: no moments survive from a start with parallel spins.", "Band gap (r²SCAN+D3): 0.08 eV, indirect, from Γ to a point near k = (0.4, 0.46, 0). The least direct gap is 1.00 eV, at a point near k = (0.26, 0, 0). Here k is in the reciprocal axes of the conventional cell."]}, "run_times": {"this_calculation": ["r²SCAN+D3 single point, 4 runs (12 atoms): from 5 s (72 k-points, light settings) to 17 s (36 k-points, spin-polarised) on 4 vCPUs (AMD EPYC), summing to 44 s.", "r²SCAN+D3 relaxation (12 atoms, 72 k-points, 9 steps): 66 s on 4 vCPUs (AMD EPYC).", "r²SCAN+D3 relaxation (12 atoms, 200 k-points, 2 steps): 9 s on 16 vCPUs (AMD EPYC).", "r²SCAN+D3 single point with band energies (12 atoms, 96 k-points, bands at 117 k-points): 6 s on 16 vCPUs (AMD EPYC).", "r²SCAN+D3 single point with band energies, 2 runs (12 atoms, 96 k-points, bands at 16 k-points): 9 to 22 s each on 4 vCPUs.", "s-dftd3, D3 dispersion energies at several volumes (12 atoms): 1 s on 4 vCPUs (AMD EPYC).", "Together these used 13 vCPU-minutes."]}}